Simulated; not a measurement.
{"formula": "P2Te2O9", "space_group": "Cc", "property": "Pockels effect", "method": {"name": "r²SCAN perturbation theory for χ⁽²⁾, the Raman tensors, the Born charges and the vibrations at Γ, in a clamped cell at 0 K and at low optical frequency", "program": "The DFT code, with our own scripts for combining those by Veithen, Gonze and Ghosez's formula", "known_error": "In our tests on ten bulk crystals with gaps over 1.5 eV in r²SCAN, a main entry was typically 16% from the measured one and 0.6 to 1.3 times it, but three or four times off against films of AlN and GaN, and other entries were rougher."}, "notes": ["r is in Voigt's notation, with x along a, y along b and z normal to both. Symmetry gives the entries that aren't listed, and all change sign in the inverted crystal.", "Each largest value is over all polarisations of the light and directions of the field. The field's sense, which isn't given, is the one that makes r positive, and its parts' signs follow that.", "A field E changes the refractive index n by −n³rE/2.", "The electrons' and the ions' parts are given for the six largest entries only.", "The values leave out spin–orbit coupling.", "The remaining notes are on the crystal's structure and ground state.", "The gap in r²SCAN is typically 20 to 30% too narrow, by our tests.", "With spin–orbit coupling a gap in r²SCAN is usually too narrow, so it needn't be nearer the real one than the gap without."], "values": {"largest_r_pm_per_V": 4.23, "largest_n3r_pm_per_V": 27.4, "largest_n3r_over_the_permittivity_along_the_field_pm_per_V": 1.97, "of_the_largest_r": {"light_polarised": "at θ = 6° from z and φ = 0° from x", "field": "at θ = 10° from z and φ = 180° from x", "electrons_part_pm_per_V": 0.75, "ions_part_pm_per_V": 3.48, "clamped_permittivity_along_the_field": 14.9, "vibrations_that_give_most": [{"frequency_cm-1": 177, "part_pm_per_V": 1.29, "kinetic_energy": "48% on O, 39% on Te and 13% on P"}, {"frequency_cm-1": 237, "part_pm_per_V": 0.6, "kinetic_energy": "68% on O and 23% on Te"}]}, "of_the_largest_n3r_over_the_permittivity": {"light_polarised": "along z", "field": "at θ = 7° from z and φ = 0° from x", "refractive_index": 1.868, "r_pm_per_V": 4.05, "electrons_part_pm_per_V": 0.77, "ions_part_pm_per_V": 3.29, "clamped_permittivity_along_the_field": 13.4, "vibrations_that_give_most": [{"frequency_cm-1": 177, "part_pm_per_V": 1.33, "kinetic_energy": "48% on O, 39% on Te and 13% on P"}]}, "r_pm_per_V": {"r33": 4.15, "r51": -1.02, "r62": -0.98, "r31": -0.56, "r21": -0.43, "r23": -0.34, "r53": 0.28, "r11": 0.18, "r42": 0.12, "r13": -0.07}, "electrons_parts_pm_per_V": {"r33": 0.77, "r51": 0.02, "r62": -0.29, "r31": 0.02, "r21": -0.31, "r23": 0.23}, "ions_parts_pm_per_V": {"r33": 3.38, "r51": -1.04, "r62": -0.69, "r31": -0.58, "r21": -0.12, "r23": -0.57}, "refractive_indices_for_light_polarised": {"at θ = 16° from z and φ = 0° from x": 1.86, "along b": 1.901, "at θ = 74° from z and φ = 180° from x": 1.966}}, "structure": {"cell": {"a": 5.373, "b": 13.675, "c": 9.606, "beta": 103.4}, "sites": [["P", "4a", 0, 0.0971, 0], ["P", "4a", 0.0588, 0.1832, 0.5913], ["Te", "4a", 0.0252, 0.4697, 0.0574], ["Te", "4a", 0.256, 0.2104, 0.2947], ["O", "4a", 0.0051, 0.2039, 0.9519], ["O", "4a", 0.0103, 0.1909, 0.4268], ["O", "4a", 0.0411, 0.2831, 0.6618], ["O", "4a", 0.0736, 0.0934, 0.1651], ["O", "4a", 0.1932, 0.0352, 0.9415], ["O", "4a", 0.2297, 0.4455, 0.4416], ["O", "4a", 0.3296, 0.1407, 0.6469], ["O", "4a", 0.3566, 0.3842, 0.1314], ["O", "4a", 0.4754, 0.1082, 0.3872]], "relaxed_in": "r²SCAN", "starting_structure": "a measured one from the Crystallography Open Database"}, "ground_state": {"method": "r²SCAN", "program": "dft", "energy_above_hull_meV_per_atom": 0, "magnetic_order": "none"}, "notes_on_the_results": {"notes": ["The electrons' response keeps r²SCAN's own gap, which is about 4.3 eV on its k-mesh, though a mesh can miss the band edges. The cell is clamped, as above its acoustic resonances, so the part that a piezoelectric strain adds is left out.", "The product n³r is largest for about the same light and field as r."]}, "run_times": {"this_property": ["r²SCAN DFPT Raman tensors and χ⁽²⁾ with their ground state (26 atoms, 18 k-points, 32-point k-mesh for the density and further k-points of its own for the field's response): 78 s on 16 vCPUs (AMD EPYC).", "r²SCAN DFPT Γ-point phonons, permittivity and Born charges with their ground state (26 atoms, 30 k-points, further k-points of its own for the field's response): 74 s on 16 vCPUs (AMD EPYC).", "Together these used 41 vCPU-minutes."]}}